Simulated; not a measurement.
{"formula": "Ni2ZnP", "space_group": "Pnma", "property": "optical response and colour of a metal", "method": {"name": "r²SCAN", "program": "dft", "known_error": "In our tests on 21 metals, its reflectance near 633 nm missed the measured one by 4 percentage points in the median, but by 19 to 28 in copper, TiN and AuAl₂, and in an earlier test by 38 in VN."}, "notes": ["The spectrum is that of independent particles, without local fields or spin–orbit coupling. The free electrons' damping isn't calculated, but taken as 0.1 eV. The transitions between bands are smeared by 0.1 eV, and their lifetimes, which would smooth peaks and dips, are left out.", "A reflectance is a flat surface's at normal incidence, and the colour is that of its mirror reflection in daylight. They and ε are means over polarisations. The film is free-standing and has that mean ε, and the sunlight is AM1.5G. The sphere is far smaller than the wavelength, and a value for a range is a mean over photon energy.", "The lowest plasmon is taken as the first energy at which ε₁ rises through zero with an ε₂ under 2, or under 5 if that zero is sharp. The strongest peak of energy loss can lie far higher. Over 8 eV ε₁ often grazes zero, so the plasmon can be many eV wide, and another zero could have counted. Its energy hasn't been tested against measurement."], "values": {"unscreened_plasma_energy_of_free_electrons_eV": 3.13, "least_unscreened_plasma_energy_over_polarisations_eV": 2.82, "polarisation_of_plasmon_and_onset": "along b", "lowest_plasmon_eV": 19.92, "interband_onset_eV": null, "reflectance_percent": {"450 nm": 43, "550 nm": 47, "633 nm": 50, "650 nm": 50}, "permittivity_at_633_nm": {"ε1": 2.2, "ε2": 18}, "interband_ε2": {"0.5 eV": 63, "0.75 eV": 41, "1 eV": 30, "1.25 eV": 24, "1.5 eV": 19, "2 eV": 17, "3 eV": 13, "5 eV": 8.9}, "colour_CIELAB": {"L*": 74, "a*": 1, "b*": 4, "C*": 4}, "sunlight_absorbed_by_an_opaque_piece_percent": 47, "daylight_through_a_10_nm_film_percent": 29, "width_of_hyperbolic_range_eV": 0.0, "absorption_of_a_small_sphere_in_water_um2_per_um3": {"400 to 700 nm": 15, "700 to 1350 nm": 6.3}, "mean_interband_ε2_from_800_to_2500_nm": 33}, "structure": {"cell": {"a": 5.739, "b": 6.275, "c": 5.3}, "sites": [["Ni", "8d", 0.2004, 0.0499, 0.0818], ["Zn", "4c", 0.0121, 0.25, 0.6654], ["P", "4c", 0.3707, 0.25, 0.3759]], "relaxed_in": "r²SCAN", "starting_structure": "a calculated one from the Alexandria database"}, "ground_state": {"method": "r²SCAN", "program": "dft", "energy_above_hull_meV_per_atom": 30, "magnetic_order": "none"}, "notes_on_the_results": {"notes": ["The free electrons' plasma energy is 3.13 eV (3.1 along a, 3.5 along b and 2.8 along c). The plasmon is given for light polarised along b, where the crystal conducts best. That polarisation's ε₁ first rises through zero at 1.39 eV, but with an ε₂ of 20 that is too damped to count as a plasmon. The lowest zero that is sharp, or has little loss, is the plasmon at 19.92 eV.", "For light polarised along b, the ε₂ of the transitions between bands is already over 1 at 0.3 eV, the lowest energy that is looked at, so no onset is given. A clear window, in which it stays under 1 just above the plasmon, is looked for only where the plasmon lies under 5 eV.", "At 633 nm, depending on the polarisation, it reflects 52% along a, 51% along b and 46% along c, a contrast of 6 points.", "The absorption of a small sphere of it in water has no strong, clear peak between 0.5 and 5 eV, but rises to 50 μm² per μm³ by 5 eV. The sphere's plasmon needs ε₁ near −3.5 and a small ε₂.", "From 0.67 eV to 1.57 eV, ε₁ is negative for one polarisation and positive for another, and that is the widest of several such stretches. But to count as hyperbolic it has to be larger in size than ε₂ in both, and no such range is 0.05 eV wide. Within that stretch it comes nearest at 1.03 eV, where ε is 6.2 + 31i along a, −2.7 + 27i along b and −11 + 32i along c."]}, "run_times": {"this_property": ["r²SCAN single point with independent-particle optics (16 atoms, 300 k-points, 150-point k-mesh for the optics, 209 bands, k·p interpolation between the k-points): 2.9 min on 4 vCPUs (AMD EPYC)."]}}